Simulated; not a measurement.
{"formula": "LiGaS2", "space_group": "Pna2_1", "property": "the band gap in the modified Becke–Johnson potential, a semilocal stand-in for a hybrid", "method": {"name": "the mBJ potential, starting from the crystal as relaxed in r²SCAN", "program": "VASP 6.6.1", "run_in": "mBJ", "in_general": "Tran and Blaha's potential (2009) is made for gaps. It is self-consistent on the ground state's structure and magnetic order, without spin–orbit coupling. In our tests against measured gaps, it erred by 0.2 eV without bias for 29 common s–p semiconductors, where r²SCAN was 0.55 too low. mBJ averaged 0.7 too low for wide-gap insulators, 0.4 for empty d shells and 1.3 for copper(I). Open d shells can be far off. VASP gives the potential and its levels, and our own scripts find the band edges.", "caveats": ["The authors of mBJ fitted its two parameters to the measured band gaps of 23 solids, and this crystal may have been among them."]}, "structure": {"cell": {"a": 6.532, "b": 7.87, "c": 6.244}, "sites": [["Li", "4a", 0.0854, 0.1224, 0], ["Ga", "4a", 0.0734, 0.626, 0.0037], ["S", "4a", 0.0663, 0.6163, 0.3699], ["S", "4a", 0.0944, 0.1363, 0.3892]], "relaxed_in": "r²SCAN", "starting_structure": "a measured one from the Crystallography Open Database"}, "values": {"band_gap_in_mBJ_in_eV": 4.41, "excess_of_the_least_direct_gap_over_the_band_gap_in_mBJ_in_eV": 0}, "notes_on_the_results": {"notes": ["Band gap in mBJ, by VASP, on the structure that r²SCAN gave: 4.41 eV, direct, at Γ.", "The potential's strength c, which follows from the cell's mean of |∇ρ|/ρ, is 1.28. Becke and Johnson's own potential has c = 1.", "Band gap in r²SCAN itself, by our DFT code in the ground state: 3.66 eV, direct, at Γ."]}, "run_times": {"this_calculation": ["VASP, mBJ ground state and band-edge search (16 atoms, 36 k-points): 3.2 min on 16 vCPUs (AMD EPYC)."]}}